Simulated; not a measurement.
{"formula": "LiAlSi2O6", "space_group": "C2/c", "property": "point defect", "of": {"defect": "P on Si's site"}, "method": {"name": "HSE06 supercell at one k-point, with the atoms held where r²SCAN left them after a search in PBEsol, and corrected for its size", "program": "VASP 6.6.1, with our DFT code for the band gap and the permittivities, and pydefect 0.10.1 for the correction"}, "notes": ["Charges from +1 to −1 were calculated, in a supercell of 80 atoms whose images lie 9.5 Å apart. There, at one mean-value k-point, away from Γ, VASP relaxed twelve defect structures with PBEsol, and then, with r²SCAN, the best at each charge that the defect held. A relaxation stops, often at its first step in the second functional, once it is predicted to gain under 4 meV more in the first or 8 meV in the second, and that gain is counted. One that runs out of steps may have up to 50 meV left. The size correction (after Kumagai and Oba) uses a static permittivity of 7.0 to 13.4 by axis.", "Only the nearest neighbours are listed, so longer bonds may be left out.", "The remaining notes are on the crystal's structure and ground state.", "The gap in r²SCAN is typically 20 to 30% too narrow, by our tests."], "caution": "Some of these results are doubtful; see the notes after them.", "structure": {"cell": {"a": 9.495, "b": 8.388, "c": 5.221, "beta": 110.42}, "sites": [["Li", "4e", 0, 0.2284, 0.25], ["Al", "4e", 0, 0.5929, 0.25], ["Si", "8f", 0.2061, 0.0937, 0.7416], ["O", "8f", 0.1095, 0.4171, 0.1416], ["O", "8f", 0.1348, 0.2673, 0.6997], ["O", "8f", 0.1441, 0.0158, 0.4367]], "relaxed_in": "r²SCAN", "starting_structure": "a measured one from the Crystallography Open Database"}, "values": {"host_band_gap_eV": 7.54, "stable_charges": [1, -1], "transition_levels": [{"charges": "+1/-1", "above_valence_band_eV": 5.72, "below_conduction_band_eV": 1.82}]}, "ground_state": {"method": "r²SCAN", "program": "our DFT code", "energy_above_hull_meV_per_atom": 7, "magnetic_order": "none"}, "notes_on_the_results": {"notes": ["VASP then ran HSE06 on three of the defect's structures and on the perfect cell, with the atoms held. Those are the states that were stable in r²SCAN or might become so, and the hybrid hasn't tested any other charge. The valence-band top is the perfect cell's highest level, moved by r²SCAN's step from its k-point to the true top, and the gap of 7.5 eV is HSE06's by our DFT code.", "As the Fermi level rises through the gap, the defect's charge goes from +1 to −1. (+1/−1) lies 5.72 eV above the valence-band top and 1.82 eV below the conduction-band bottom. It takes more than one electron at once (negative U), and there the charge 0 lies 0.75 eV higher.", "Counting from the valence-band top, the study from r²SCAN's energies, in the same gap, has (+1/−1) at 5.73 eV.", "At a charge of +1, it has 4 O at 1.51 to 1.55 Å, where Si had 4 O at 1.59 to 1.64 Å. At a charge of −1, it has 3 O at 1.55 to 1.62 Å, where Si had 4 O at 1.59 to 1.64 Å (of which 1 O is now 2.75 Å away), and lies 1.1 Å off the site, and one Li atom has moved 0.9 Å towards the defect's site.", "HSE06 often makes so wide a gap too narrow, by a few tenths of an eV or, in the widest, by over 2 eV, so levels may lie further from one edge or both than is given, and one just inside the true gap may be missed."], "on_the_method": {"known_error": "Twenty donors' levels were 0.13 eV from measured ones on average, but the eight deeper than 0.1 eV were 0.3 off and the worst 1.2."}}, "run_times": {"this_property": ["Our DFT code, r²SCAN single point (20 atoms, 48 k-points): 7 s on 4 vCPUs (AMD EPYC).", "Our DFT code, HSE06 single point with band energies (20 atoms, 30 k-points, bands at 1 k-point): 32 s on 16 vCPUs (AMD EPYC).", "Our DFT code, r²SCAN single point with band energies (20 atoms, 96 k-points, bands at 4 k-points): 13 s on 4 vCPUs (AMD EPYC).", "Our DFT code, r²SCAN DFPT Γ-point phonons, permittivity and Born charges with their ground state (20 atoms, 48 k-points, further k-points of its own for the field's response): 26 s on 16 vCPUs (AMD EPYC).", "pydefect, finite-size charge corrections, 13 runs: 2 to 4 s each on 4 vCPUs (AMD EPYC), summing to 31 s.", "Its runs, timed or not, include those on the perfect crystal, and the semilocal search for the defect's structures."]}}